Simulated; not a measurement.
{"material": "amorphous B₀.₈Ti₀.₂O₁.₁₆N₀.₂₉ on GaN", "family": "amorphous insulators on GaN and silicon carbide", "design": {"channel": "GaN", "host": "B", "guest": "Ti", "share": 0.2, "nitrogen": 0.2}, "what": "one cell of amorphous B₀.₈Ti₀.₂O₁.₁₆N₀.₂₉", "formula": "Ti11B44N16O64", "method": "Quenched from the melt with the learned potential PET-MAD, which also gave the vibrations, and relaxed with its cell in r²SCAN (our DFT code). The gap with vibrations is from one snapshot, so its difference from the gap at rest is noisy. A gap is at Γ. It passes over one filled level for every 20 anions, and up to as many empty ones that are spread over fewer than ten atoms. The optical permittivity is from r²SCAN in VASP.", "check_against_measurements": {"summary": "Barriers for holes were compared with 18 photoemission values from three groups, mostly of simple oxides on GaN. A change of insulator within one group's values was 0.63 eV off, against 1.03 eV for predicting no change, but among the metal oxides alone it was hardly better than predicting no change. Barriers for electrons failed the same check (1.6 eV off, no better than no change), and oxynitrides, the interface's own dipole and the other properties are unchecked.", "properties": {"barrier for holes": {"bar": "missed, with an error in a change of 0.63 eV, where 0.5 was allowed and predicting no change gives 1.03", "least_change_taken_as_resolved": "0.65 eV"}}, "failed": {"barrier for electrons": "an error in a change of 1.63 eV, against a bar of 0.50 and 1.60 for predicting no change"}}, "known_limit": "Against 12 measured cases on GaN and SiC, ten of this method's conduction edges were within about 0.8 eV, as often high as low. MgO's was about 3 eV too low, and that of an oxide of Al and Ti 1.5 eV too high. So a change in the barrier for electrons between insulators was no better than predicting none.", "caveats": ["By our own rule, a cell is partly crystallised if its cations' strongest Bragg peak is over half a perfect crystal's. Glassy ones have 0.15 to 0.4 of it, and some lie between.", "The hybrid's gaps of these glasses can miss those of real films by about 2 eV either way. Silica's is 9.9 eV against a measured 8.9 (Afanas'ev and Stesmans, 2000), and MgO's barriers on GaN are 2.3 eV for holes and 0.1 for electrons, against a measured 1.2 and 2.8 (Supardan and colleagues, 2019)."], "quench_ps": 14.1, "partly_crystallised": false, "density_g_cm3": 1.832, "optical_permittivity_zz": 2.421, "gap_ev": {"r2scan": 3.234, "hse06": 4.331, "dielectric_dependent_pbe0": 6.624, "dielectric_dependent_pbe0_with_vibrations": 6.067}, "cations": {"B": {"anions_around": 2.932, "median_bond_angstrom": 1.377}, "Ti": {"anions_around": 4.818, "median_bond_angstrom": 1.865}}, "largest_force_left_ev_angstrom": 0.02, "structure_from_learned_potential": {"lattice_angstrom": [[12.588, 0.0, 0.0], [0.0, 12.588, 0.0], [0.0, 0.0, 12.588]], "sites_fractional": [["B", 0.1096, 0.7308, 0.9602], ["O", 0.8746, 0.0594, 0.8718], ["O", 0.853, 0.2895, 0.3255], ["B", 0.9265, 0.7421, 0.2264], ["B", 0.172, 0.224, 0.5335], ["O", 0.2733, 0.4761, 0.3176], ["O", 0.0094, 0.7869, 0.5624], ["N", 0.0292, 0.1382, 0.9547], ["O", 0.7963, 0.1038, 0.6554], ["N", 0.3101, 0.8887, 0.1363], ["B", 0.3743, 0.4933, 0.2862], ["O", 0.5571, 0.4132, 0.4993], ["Ti", 0.4537, 0.352, 0.6354], ["B", 0.4868, 0.1194, 0.6852], ["B", 0.2816, 0.5524, 0.606], ["O", 0.2099, 0.9077, 0.5029], ["Ti", 0.446, 0.3372, 0.0184], ["B", 0.6405, 0.1697, 0.0396], ["B", 0.9784, 0.0518, 0.9054], ["O", 0.51, 0.814, 0.4355], ["B", 0.5617, 0.9961, 0.0367], ["B", 0.7098, 0.7911, 0.8075], ["O", 0.5363, 0.0453, 0.3997], ["O", 0.6683, 0.9237, 0.5519], ["Ti", 0.7656, 0.1525, 0.8592], ["B", 0.2826, 0.8647, 0.2459], ["N", 0.2034, 0.7808, 0.9914], ["B", 0.1114, 0.7669, 0.3025], ["Ti", 0.6899, 0.9985, 0.6789], ["N", 0.3962, 0.5685, 0.5904], ["B", 0.5929, 0.4915, 0.7655], ["O", 0.09, 0.5052, 0.3457], ["O", 0.223, 0.4835, 0.5443], ["N", 0.3756, 0.3697, 0.5016], ["N", 0.0323, 0.6275, 0.6792], ["B", 0.5748, 0.1429, 0.3751], ["O", 0.8506, 0.6432, 0.7476], ["Ti", 0.7755, 0.4133, 0.6852], ["O", 0.548, 0.0462, 0.6328], ["O", 0.3477, 0.3676, 0.7299], ["O", 0.6544, 0.8193, 0.1816], ["B", 0.9825, 0.621, 0.048], ["O", 0.3742, 0.3021, 0.1425], ["O", 0.03, 0.0023, 0.3549], ["N", 0.9189, 0.4637, 0.7148], ["O", 0.1879, 0.2222, 0.6415], ["O", 0.1792, 0.8413, 0.2648], ["O", 0.141, 0.1348, 0.4838], ["Ti", 0.8007, 0.2145, 0.4365], ["B", 0.9374, 0.2614, 0.2624], ["B", 0.0173, 0.864, 0.839], ["N", 0.7136, 0.883, 0.7646], ["N", 0.7061, 0.5137, 0.7782], ["B", 0.027, 0.6814, 0.5759], ["B", 0.7402, 0.7555, 0.1791], ["B", 0.6286, 0.4978, 0.5209], ["O", 0.005, 0.7816, 0.288], ["B", 0.9324, 0.5789, 0.7147], ["B", 0.1697, 0.4667, 0.283], ["B", 0.9636, 0.0855, 0.3417], ["O", 0.8226, 0.2755, 0.5733], ["O", 0.3376, 0.7712, 0.4823], ["N", 0.5097, 0.9149, 0.1017], ["Ti", 0.3967, 0.6281, 0.7259], ["O", 0.3932, 0.0614, 0.1442], ["O", 0.0307, 0.9564, 0.893], ["O", 0.0381, 0.3053, 0.7219], ["B", 0.1271, 0.5719, 0.7126], ["B", 0.0644, 0.2175, 0.0044], ["O", 0.1913, 0.3133, 0.475], ["O", 0.4565, 0.1011, 0.7879], ["O", 0.5117, 0.012, 0.9414], ["B", 0.2554, 0.8346, 0.0587], ["B", 0.7558, 0.6136, 0.7925], ["O", 0.7281, 0.2081, 0.9878], ["B", 0.5509, 0.8211, 0.1508], ["B", 0.0769, 0.349, 0.1507], ["N", 0.4053, 0.5628, 0.1962], ["O", 0.6639, 0.1816, 0.4252], ["O", 0.7255, 0.4715, 0.5604], ["O", 0.4584, 0.4578, 0.3445], ["O", 0.1511, 0.6808, 0.354], ["O", 0.9816, 0.1613, 0.2642], ["O", 0.3638, 0.3038, 0.9056], ["Ti", 0.1006, 0.9977, 0.4821], ["O", 0.7432, 0.6702, 0.1079], ["B", 0.8057, 0.2098, 0.6587], ["O", 0.1532, 0.4138, 0.1904], ["B", 0.1428, 0.2702, 0.7265], ["B", 0.5392, 0.0666, 0.8516], ["N", 0.5473, 0.2302, 0.0609], ["Ti", 0.4561, 0.1895, 0.1755], ["Ti", 0.4782, 0.6857, 0.5315], ["O", 0.6415, 0.0611, 0.0703], ["O", 0.5081, 0.5557, 0.7881], ["B", 0.8417, 0.6319, 0.0885], ["O", 0.0393, 0.7689, 0.8871], ["O", 0.8807, 0.1, 0.4126], ["B", 0.4047, 0.7908, 0.3856], ["B", 0.0008, 0.8706, 0.6345], ["O", 0.7023, 0.6955, 0.8461], ["B", 0.4592, 0.4147, 0.4436], ["B", 0.447, 0.5222, 0.104], ["B", 0.0209, 0.4124, 0.7324], ["O", 0.0787, 0.6326, 0.0044], ["O", 0.3898, 0.9397, 0.5535], ["N", 0.6462, 0.0849, 0.8173], ["O", 0.3632, 0.8707, 0.318], ["B", 0.4399, 0.666, 0.2348], ["O", 0.9796, 0.856, 0.7379], ["O", 0.0142, 0.9701, 0.5935], ["O", 0.5786, 0.3954, 0.7132], ["B", 0.2632, 0.3904, 0.5029], ["O", 0.4654, 0.2112, 0.6338], ["O", 0.1026, 0.2991, 0.0563], ["O", 0.2017, 0.2817, 0.8166], ["O", 0.1105, 0.4723, 0.7559], ["N", 0.2386, 0.6059, 0.6971], ["B", 0.3125, 0.8763, 0.5177], ["O", 0.416, 0.6855, 0.3388], ["O", 0.4864, 0.7348, 0.1671], ["N", 0.9367, 0.6617, 0.1466], ["B", 0.4053, 0.9557, 0.1263], ["O", 0.4721, 0.7373, 0.6648], ["O", 0.5262, 0.2044, 0.3013], ["B", 0.3045, 0.3165, 0.8177], ["O", 0.5962, 0.6001, 0.5094], ["Ti", 0.5344, 0.9486, 0.5054], ["O", 0.7885, 0.2678, 0.7523], ["O", 0.825, 0.7819, 0.2415], ["B", 0.0907, 0.6009, 0.3983], ["O", 0.0338, 0.6157, 0.4881], ["N", 0.4864, 0.4783, 0.0199], ["O", 0.8875, 0.5773, 0.0035], ["O", 0.9806, 0.3368, 0.1981]]}, "structure_after_r2scan": {"lattice_angstrom": [[12.068, -0.144, -0.198], [-0.144, 12.942, 0.109], [-0.198, 0.109, 13.068]], "sites_fractional": [["B", 0.0466, 0.7611, 0.9862], ["O", 0.9094, 0.0736, 0.8746], ["O", 0.856, 0.3005, 0.3317], ["B", 0.8995, 0.7665, 0.2551], ["B", 0.1551, 0.2155, 0.5595], ["O", 0.2769, 0.4751, 0.3125], ["O", 0.0269, 0.7645, 0.552], ["N", 0.0825, 0.1047, 0.9659], ["O", 0.8181, 0.0984, 0.6513], ["N", 0.2759, 0.9215, 0.1525], ["B", 0.3833, 0.4997, 0.296], ["O", 0.5673, 0.4156, 0.508], ["Ti", 0.4682, 0.3245, 0.6285], ["B", 0.5074, 0.099, 0.6861], ["B", 0.287, 0.5423, 0.57], ["O", 0.2062, 0.941, 0.5153], ["Ti", 0.4596, 0.3644, 0.0215], ["B", 0.6355, 0.1792, 0.0346], ["B", 0.0174, 0.0448, 0.8967], ["O", 0.5123, 0.822, 0.4384], ["B", 0.5465, 0.0027, 0.0419], ["B", 0.7522, 0.7831, 0.7769], ["O", 0.5556, 0.0479, 0.4062], ["O", 0.6848, 0.9136, 0.5552], ["Ti", 0.7827, 0.1394, 0.8574], ["B", 0.2752, 0.8861, 0.2586], ["N", 0.1217, 0.8217, 0.0433], ["B", 0.0993, 0.7795, 0.3078], ["Ti", 0.7254, 0.9821, 0.675], ["N", 0.4007, 0.5724, 0.5448], ["B", 0.6014, 0.4738, 0.7502], ["O", 0.0864, 0.504, 0.3231], ["O", 0.2255, 0.4631, 0.5245], ["N", 0.3847, 0.3537, 0.4997], ["N", 0.0422, 0.598, 0.6497], ["B", 0.5664, 0.1428, 0.362], ["O", 0.8591, 0.6264, 0.7143], ["Ti", 0.7789, 0.3984, 0.6849], ["O", 0.5736, 0.0345, 0.6355], ["O", 0.3649, 0.3531, 0.7169], ["O", 0.6198, 0.8484, 0.2076], ["B", 0.9274, 0.6431, 0.085], ["O", 0.3796, 0.3047, 0.1246], ["O", 0.0112, 0.0132, 0.3721], ["N", 0.9277, 0.4487, 0.7166], ["O", 0.192, 0.2187, 0.6599], ["O", 0.1754, 0.8563, 0.2958], ["O", 0.0845, 0.1385, 0.5293], ["Ti", 0.7879, 0.2293, 0.4339], ["B", 0.9328, 0.2641, 0.2671], ["B", 0.0331, 0.8621, 0.8206], ["N", 0.7878, 0.8733, 0.7491], ["N", 0.7148, 0.504, 0.7701], ["B", 0.0396, 0.6608, 0.5553], ["B", 0.7031, 0.7805, 0.2182], ["B", 0.647, 0.4968, 0.5186], ["O", 0.9898, 0.8043, 0.3071], ["B", 0.9411, 0.5588, 0.6936], ["B", 0.1707, 0.4608, 0.2741], ["B", 0.946, 0.0943, 0.3516], ["O", 0.8104, 0.2693, 0.5737], ["O", 0.3196, 0.8012, 0.4707], ["N", 0.4788, 0.9303, 0.1027], ["Ti", 0.4124, 0.6163, 0.6822], ["O", 0.3686, 0.0823, 0.0968], ["O", 0.0551, 0.9622, 0.8436], ["O", 0.0458, 0.2955, 0.747], ["B", 0.141, 0.5501, 0.6875], ["B", 0.093, 0.1837, 0.0226], ["O", 0.1916, 0.2878, 0.4908], ["O", 0.4813, 0.078, 0.7859], ["O", 0.5397, 0.9948, 0.9392], ["B", 0.1939, 0.8761, 0.0913], ["B", 0.7632, 0.6043, 0.7648], ["O", 0.7268, 0.1817, 0.9771], ["B", 0.5153, 0.8429, 0.1632], ["B", 0.0801, 0.3289, 0.1559], ["N", 0.4165, 0.5756, 0.216], ["O", 0.644, 0.2124, 0.4038], ["O", 0.7451, 0.47, 0.5633], ["O", 0.4669, 0.4629, 0.3572], ["O", 0.1334, 0.6801, 0.3206], ["O", 0.9717, 0.1651, 0.2756], ["O", 0.3958, 0.3469, 0.8952], ["Ti", 0.0752, 0.0022, 0.5007], ["O", 0.6929, 0.6865, 0.167], ["B", 0.8101, 0.2011, 0.6564], ["O", 0.1587, 0.3965, 0.1921], ["B", 0.155, 0.2635, 0.7445], ["B", 0.567, 0.0401, 0.8474], ["N", 0.5625, 0.2596, 0.0516], ["Ti", 0.4593, 0.1891, 0.146], ["Ti", 0.5009, 0.6802, 0.5002], ["O", 0.601, 0.086, 0.0878], ["O", 0.5098, 0.5331, 0.7533], ["B", 0.7919, 0.6471, 0.1424], ["O", 0.0037, 0.7881, 0.8919], ["O", 0.8543, 0.111, 0.4107], ["B", 0.3985, 0.8091, 0.3896], ["B", 0.0199, 0.8395, 0.6267], ["O", 0.7136, 0.6913, 0.8039], ["B", 0.4661, 0.4149, 0.4511], ["B", 0.4604, 0.541, 0.1271], ["B", 0.0324, 0.4002, 0.7382], ["O", 0.0084, 0.6637, 0.0206], ["O", 0.3996, 0.9503, 0.5513], ["N", 0.6777, 0.0475, 0.8124], ["O", 0.3727, 0.8863, 0.3137], ["B", 0.4277, 0.6819, 0.2465], ["O", 0.0488, 0.8208, 0.7256], ["O", 0.9884, 0.9349, 0.5913], ["O", 0.5969, 0.375, 0.7081], ["B", 0.2672, 0.3683, 0.503], ["O", 0.4767, 0.1877, 0.6366], ["O", 0.1119, 0.265, 0.0789], ["O", 0.2267, 0.2804, 0.8258], ["O", 0.1293, 0.4601, 0.7449], ["N", 0.2515, 0.5886, 0.6619], ["B", 0.3096, 0.8976, 0.5147], ["O", 0.4091, 0.7016, 0.3479], ["O", 0.4501, 0.7553, 0.1743], ["N", 0.8986, 0.6847, 0.1832], ["B", 0.3742, 0.9785, 0.1153], ["O", 0.4982, 0.7224, 0.6319], ["O", 0.5046, 0.173, 0.2791], ["B", 0.3292, 0.3255, 0.814], ["O", 0.6211, 0.5959, 0.4909], ["Ti", 0.5484, 0.9515, 0.5074], ["O", 0.793, 0.2523, 0.7479], ["O", 0.7974, 0.8094, 0.272], ["B", 0.0869, 0.598, 0.3718], ["O", 0.0443, 0.6055, 0.4662], ["N", 0.4989, 0.5013, 0.0462], ["O", 0.8257, 0.5882, 0.0619], ["O", 0.9761, 0.3269, 0.1932]]}, "run_times": ["r²SCAN and HSE06 on the channel's crystal in our DFT code (4 atoms): 11 s on 16 vCPUs (Intel Xeon).", "melt, quench and vibrations of the glass with PET-MAD, 6 runs (135 atoms): 2,912 to 3,465 s each on 4 vCPUs (AMD EPYC).", "r²SCAN relaxation of the glass in our DFT code, 6 runs (135 atoms): 243 to 1,146 s each on 16 vCPUs (AMD EPYC, Intel Xeon).", "levels of the glass in our DFT code, once with HSE06 and twice with dielectric-dependent PBE0, 6 runs (135 atoms): 278 to 754 s each on 16 vCPUs (AMD EPYC, Intel Xeon).", "melt and quench of the insulator on the channel with PET-MAD, 10 runs (311 atoms): 881 to 1,618 s each on 16 vCPUs (AMD EPYC, Intel Xeon).", "r²SCAN relaxation of the stack in our DFT code, 10 runs (401 atoms): 342 to 1,033 s each on 16 vCPUs (AMD EPYC, Intel Xeon)."]}